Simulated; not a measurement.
{"formula": "PuNi4Cd", "space_group": "F-43m", "property": "electric field gradients and quadrupole couplings", "method": {"name": "r²SCAN", "program": "our DFT code", "known_error": "These runs use our DFT code's usual PAW data, as the ground state did."}, "notes": ["The gradients are for atoms at rest. Vzz is the tensor's principal value of largest size. A coupling is the size of eQVzz/h, for the isotope's tabulated quadrupole moment Q (Stone, IAEA, INDC(NDS)-0833, 2021).", "Spin–orbit coupling is left out, which can move the gradients at and beside Pu. In our tests it moved some heavy elements' by next to nothing, and Bi's in Bi₂Se₃ by over half.", "The remaining notes are on the crystal's structure and ground state.", "A partly filled 5f shell has several states in r²SCAN, and a calculation can end in one that is up to 0.1 eV per atom above the lowest, with another gap and another ranking of the magnetic orders. In our tests, r²SCAN's volumes for metals with moments on plutonium ran from 6% too small to 10% too large.", "The ground state's moments on plutonium are the spins alone, without the orbital moments that spin–orbit coupling brings. The real moments on plutonium, and their order, may be quite different, and in many such metals they vanish.", "DFT can miss strong correlation in the 5f bands of plutonium, so the real states at the Fermi level may be quite different.", "r²SCAN can give a metal moments that are too large, or that the real one lacks, and can choose the wrong order."], "caution": "Some of these results are doubtful; see the notes after them.", "structure": {"cell": {"a": 7}, "sites": [["Pu", "4a", 0, 0, 0], ["Ni", "16e", 0.6236, 0.6236, 0.6236], ["Cd", "4c", 0.25, 0.25, 0.25]], "relaxed_in": "r²SCAN", "starting_structure": "a calculated one from the Open Quantum Materials Database"}, "values": {"sites": {"Pu": {"Vzz_1e21_V_per_m2": null}, "Ni": {"Vzz_1e21_V_per_m2": -3.3, "asymmetry": 0.0, "isotope": "61Ni", "quadrupole_coupling_size_MHz": 12.9, "highest_NQR_line_MHz": 6.47}, "Cd": {"Vzz_1e21_V_per_m2": -1.07, "asymmetry": 0.0}}}, "ground_state": {"method": "r²SCAN", "program": "our DFT code", "energy_above_hull_meV_per_atom": null, "magnetic_order": "ferrimagnetic"}, "notes_on_the_results": {"notes": ["In 10²¹ V/m², Vzz comes out as −2.86 (asymmetry 0.00) at Pu. That isn't given as a value, since the f shell may be partly filled, and this calculation can't be relied on for which of its orbitals are filled.", "Among the atoms of Ni, Vzz lies along 7 different directions.", "The gradient at Ni is less sure than the known error says. In our repeats of gradients over 0.3 × 10²¹ V/m² that passed our other checks, our DFT code's and VASP's sizes differed by over a quarter at 17 of 48 sites of Ni, against 4% of the sites of most other elements.", "At Cd, a coarser mesh of k-points may change the gradient by up to a quarter, or by 0.04 × 10²¹ V/m² where it is small.", "The gradients are those of the magnetic state, whose order, uneven filling of the orbitals or slight distortion can give a site a gradient or an asymmetry that the structure's symmetry forbids. Where it makes a site's atoms differ, the largest is given. Vzz runs from −3.30 to −2.65 at Ni, from −2.86 to −2.59 at Pu and from −1.07 to −0.89 at Cd. An NQR line leaves out the hyperfine field of that order, which would split it.", "The remaining notes are on the crystal's structure and ground state.", "Relaxing the crystal in its magnetic order failed or led to another order, so its structure is not its own minimum.", "We don't give the energy above the hull, which is in doubt."]}, "run_times": {"this_property": ["Our DFT code, r²SCAN single point with electric field gradients (12 atoms, 1,323 k-points, spin-polarised): 4.5 min on 16 vCPUs (Intel Xeon).", "Our DFT code, r²SCAN single point with electric field gradients on a coarser k-mesh as a check (12 atoms, 500 k-points, spin-polarised): 2.5 min on 4 vCPUs (Intel Xeon).", "Together these used 81 vCPU-minutes."]}}